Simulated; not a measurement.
{"formula": "Li4Pm3TmTe8", "space_group": "R-3m", "property": "effective masses", "method": {"name": "r²SCAN+rVV10 without spin–orbit coupling or phonons, as the bare bands' conductivity masses, averaged over each edge's carriers at 300 K", "program": "Our DFT code and BoltzTraP2 26.3.1", "known_error": "We have no test with 4f electrons in the core, and in our tests against HSE06 with spin–orbit coupling, r²SCAN's mean masses were 8% off for the electrons of 12 semiconductors and 13% off for the holes of nine, which were mostly too light."}, "notes": ["A carrier's mass is the harmonic mean over directions.", "The distance to the next band is the least at one k-point, among the states within 0.1 eV of the edge.", "Spin–orbit coupling on its heavy atoms can change the masses markedly.", "Real 4f levels, which are left out, can lie within the gap, and then take the place of a band edge.", "The calculated cell is nearly 4 copies of a smaller one. That folds the bands, so the next band can be the same one, brought from another wavevector.", "The remaining notes are on the crystal's structure and ground state.", "Pm and Tm are calculated as trivalent, with their 4f electrons held in the core, so those moments and levels are left out. Their PAW files are pslibrary's, regenerated with an added f projector that was set by agreement with VASP.", "Tm's empty 4f level may really lie below the conduction band, and narrow the gap.", "Without spin–orbit coupling, a narrow gap in r²SCAN+rVV10 of a compound of Sb, Te, Hg or Tl can be too wide as well as too narrow.", "With spin–orbit coupling a gap in r²SCAN+rVV10 is usually too narrow, so it needn't be nearer the real one than the gap without.", "The ground state's values with spin–orbit coupling are our DFT code's without it, plus the changes that VASP finds in r²SCAN, since our DFT code can't add it with our PAW files that hold 4f electrons in the core."], "caution": "The crystal's structure or ground state is in some doubt; see the notes after the results.", "values": {"electron_mass_mₑ": 0.46, "electron_masses_by_direction_mₑ": {"in the ab plane": 0.42, "along c": 0.55}, "electron_density_of_states_mass_mₑ": 0.62, "effective_density_of_conduction_states_at_300_K_per_cm3": 1.2e+19, "distance_to_the_next_conduction_band_eV": 0.03, "hole_mass_mₑ": 0.54, "hole_masses_by_direction_mₑ": {"in the ab plane": 1.4, "along c": 0.25}, "hole_density_of_states_mass_mₑ": 1.2, "effective_density_of_valence_states_at_300_K_per_cm3": 3.3e+19, "distance_to_the_next_valence_band_eV": 0.02}, "structure": {"cell": {"a": 8.757, "c": 21.126}, "sites": [["Li", "3a", 0, 0, 0], ["Li", "9e", 0.5, 0, 0], ["Pm", "9d", 0.5, 0, 0.5], ["Tm", "3b", 0, 0, 0.5], ["Te", "6c", 0, 0, 0.2539], ["Te", "18h", 0.1625, 0.8375, 0.5856]], "relaxed_in": "r²SCAN+rVV10", "starting_structure": "a calculated one from the Alexandria database"}, "ground_state": {"method": "r²SCAN+rVV10", "program": "our DFT code", "energy_above_hull_meV_per_atom": 0, "magnetic_order_without_4f_moments": "none"}, "notes_on_the_results": {"notes": ["The remaining notes are on the crystal's structure and ground state.", "The ground state's band edges weren't searched for again with spin–orbit coupling, so its gap with that may be too wide."]}, "run_times": {"this_property": ["Our DFT code, r²SCAN+rVV10 single point with band energies, 6 runs (16 atoms, 3×3×3 k-mesh): from 10 s (bands at 19 k-points) to 84 s (bands at 320 k-points) on 16 vCPUs (Intel Xeon), summing to 4.0 min.", "BoltzTraP2, band interpolation and Boltzmann transport (16 atoms, 6 bands, 601 irreducible k-points): 11 s on 4 vCPUs (AMD EPYC).", "Together these used 64 vCPU-minutes."]}}